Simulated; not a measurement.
{"formula": "Pd2Cu2Au", "space_group": "C2/m", "property": "Mössbauer parameters", "of": {"nucleus": "197Au"}, "method": {"name": "r²SCAN", "program": "dft", "known_error": "Those of linear gold(I) were 11 to 38% too small, and those of square-planar gold(III) up to 1.9 mm/s off, most of all where the measured one is near zero."}, "notes": ["Spin–orbit coupling is left out, which can move the gradients at and beside Au. In our tests it moved some heavy elements' by next to nothing, and Bi's in Bi₂Se₃ by over half."], "values": {"sites": {"Au": {"isomer_shift_mm_per_s": null, "quadrupole_splitting_mm_per_s": 0.85, "Vzz_1e21_V_per_m2": 7.79, "asymmetry": 0.41, "Vzz_axis": "at 49° to its shortest bond (to Cu)"}}}, "structure": {"cell": {"a": 8.318, "b": 3.917, "c": 5.819, "beta": 131.7}, "sites": [["Pd", "4i", 0.2025, 0, 0.6169], ["Cu", "4i", 0.4071, 0, 0.2122], ["Au", "2a", 0, 0, 0]], "relaxed_in": "r²SCAN", "starting_structure": "a calculated one from the Alexandria database"}, "ground_state": {"method": "r²SCAN", "program": "dft", "energy_above_hull_meV_per_atom": 26, "magnetic_order": "none"}, "notes_on_the_results": {"notes": ["The parameters are for atoms at rest. Velocities are for the γ ray of 77.3 keV. The splitting has the sign of eQVzz, for the ground level's tabulated quadrupole moment Q of +547 mb (Stone, IAEA, INDC(NDS)-0833, 2021).", "At Au the isomer shift comes out as +1.64 mm/s.", "By Löwdin's projections in the DFT code, Au's d orbitals hold 9.74 electrons, and dxy + dx²−y² − (dxz + dyz)/2 − dz² is 0.00, with z along the axis of Vzz. These counts move charge from anions to cations, so they compare only between sites with like neighbours, and to about 0.03 electron. A positive imbalance makes Vzz more positive, but uneven p orbitals, which aren't counted, often outweigh it.", "The isomer shift is against a source in Pt, from the density at the nucleus by a straight line that is fitted to the measured shifts of 12 sites. It misses those by nearly a fifth of their range, so the shift isn't given as a value."]}, "run_times": {"this_property": ["r²SCAN single point with electric field gradients (5 atoms, 5,808 k-points): 21 s on 16 vCPUs (Intel Xeon).", "r²SCAN single point with electric field gradients on a coarser k-mesh as a check (5 atoms, 2,640 k-points): 36 s on 4 vCPUs (Intel Xeon).", "r²SCAN single point (5 atoms, 1,296 k-points): 33 s on 4 vCPUs (AMD EPYC).", "Together these used 10 vCPU-minutes."]}}